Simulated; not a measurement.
{"property": "hyperfine couplings of a paramagnetic defect, as ESR and ENDOR would see them", "host": "θ-Al₂O₃", "formula": "Al2O3", "defect": "a vacancy of Al next to an interstitial H", "symbol": "v_Al–H_i", "charge": 1, "spin_S": "3/2", "lies_on": "site 1 of Al's 2 kinds (4 O at a mean 1.77 Å in the crystal)", "method": "Every coupling is calculated by DFT, and not measured, in the plane-wave PAW program VASP 6.6.1 (a patched build), with the tensors as in Szász, Hornos, Marsman and Gali (Phys. Rev. B 88, 075202). Each is under its method's name: the screened hybrid HSE06; DD-PBE0, an unscreened hybrid with a share of 1/ε∞ = 0.332 of exact exchange (with ε∞ from r²SCAN in our DFT code); the meta-GGA r²SCAN; or the GGA PBEsol. With less exact exchange a trapped carrier tends to spread further. The cell has 190 sites, on r²SCAN's lattice from our DFT code, with the Γ point alone, a cutoff of 400 eV and the PAW files Al_GW, H and O. The starting structure and the spin came from an earlier search over sites, shapes and spins, in r²SCAN and HSE06 in our DFT code. HSE06 relaxed it at that spin, aiming at forces under 0.05 eV/Å. Each method was then made self-consistent at that one structure and spin, from HSE06's orbitals. The contact term includes VASP's perturbative term for the core's polarisation at O, which VASP finds with a GGA's potential in every method. It leaves out the frozen core's polarisation at Al. No zero-field splitting is given, since this method can't give one for spins on heavier atoms or on separate anions. The calculation is scalar-relativistic, with no spin–orbit coupling, and so has no g shift and no orbital term. It has no vibrations either. Nuclear spins, moments and abundances are from EasySpin's table, after Stone (IAEA INDC(NDS)-0658 and 0650).", "lab_check": "For nuclei other than transition-metal guests' own, the method passed its check against 73 measured couplings of 45 centres: HSE06's median error in a coupling's size was 7%, with 65 within 30%. DD-PBE0's was 7%, r²SCAN's 10% and PBEsol's 19%. HSE06's median error in 16 measured quadrupole couplings' sizes was 8%, and 58 of 71 centres had the point group of their source's model. Signs weren't checked, and many of the measured values were read from abstracts or from others' tables. Another 8 measured centres have no finished calculation.", "known_error": "In tests in HSE06 on a few centres, the largest coupling of the atom with the most spin changed by up to 7% in a cell twice as large (5 centres, in SiC, AlN, Si₃N₄ and HfO₂), by up to 3% with a higher cutoff and finer grids (9 centres), and by under 1% when relaxed further (10). In the first two of those tests, weaker couplings changed by up to 11% and 6%. All of those were at the Γ point. For five more centres in smaller cells of InGaZnO₄, In₂O₃ and ZnO, three of them at a mean-value point, the higher cutoff and finer grids changed none by over 4%. In narrower gaps the spin reaches further, and the errors are larger: for Se⁺ in Si, in PBEsol, 512 sites on a mesh changed the nearest Si's coupling by about 20%, and a weaker one by over a factor of two. Each PAW file was tested on a few small radicals or free ions, against all-electron X2C in PySCF in the same functional, with the coupling's operator by our own code. Each isotope below has VASP's error in a for the worst test with s-like spin, and for the worst with pure p or d spin, whose a comes from polarisation alone, where there was such a test. Those errors are percentages of the all-electron HSE06 value, and a positive one lies on the side away from zero. With p or d spin, much of r²SCAN's and PBEsol's difference from HSE06 in a is this error in the core's treatment, so b and the atoms' spins compare the functionals more fairly. The field gradients weren't tested in that way. Quadrupole couplings of B, Zn, Ga, Ge and In may be somewhat off. Searching 61 defects again, with three times the random moves, found a lower state at 7 of their 183 stable charges (4%).", "definitions": "Couplings are for H = S·A·I, with the state's whole spin S, and include the sign of the isotope's magnetic moment. The isotropic part a is the contact term. The axial part b is half of the dipolar principal value of largest size, so an axial tensor has a + 2b along its axis and a − b across it. At g = 2, 28.0 MHz splits a line by 1 mT. Vzz is the electric field gradient's principal value of largest size, and η is |Vxx − Vyy|/|Vzz|. In the methods other than HSE06, b and Vzz are from the principal values whose axes lie nearest to HSE06's. An atom's spin is the net spin, in electrons, of all the space that is nearer to it than to any other atom, so a vacancy's is shared among its neighbours. The parts by angular momentum are those within its PAW sphere, which misses much of a diffuse orbital and can take in some of a neighbour's. Places are in Å from the defect's middle. They and the axes are in the Cartesian frame of the primitive cell below. A small v is a vacancy.", "notes": ["Another state, with Sz = 1/2, was relaxed too, and in HSE06 lies 0.13 eV above this one. That one has opposed spins, and so is a mixture of spin states, whose own energies usually lie further apart.", "The quadrupole coupling of Al may be somewhat too small, through its PAW file."], "structure_in_HSE06": {"in_words": "One Al lies between the sites, with 6 O at 1.84 to 1.96 Å. One H lies between the sites, with 1 O at 0.96 Å. A 4-fold site of Al is empty, 1.78 Å from the Al and 1.10 Å from the H. A 4-fold site of Al is empty, 1.70 Å from the Al and 4.56 Å from the H. The two empty sites are 3.49 Å apart. Those two atoms are 2.86 Å apart. A host's atom between the sites, with an empty site beside it, has sometimes just swung aside, with its bonds whole.", "atoms_as_element_x_y_z_spin": ["Al 0.36 0.00 0.64 -0.02", "H -1.01 0.00 -1.87 0.00", "O -0.76 0.00 -2.80 0.01", "O 1.36 0.00 3.98 0.92", "O 0.61 -1.45 -0.49 0.47", "O 0.61 1.45 -0.49 0.47", "O 0.05 -1.46 1.72 0.48", "O 0.04 1.46 1.72 0.48", "O -1.58 0.00 0.37 0.00", "O 2.25 0.00 0.83 0.00", "Al -0.43 -1.48 -3.88 0.00", "Al -0.43 1.49 -3.87 0.00", "O -3.13 -1.45 -1.51 0.00", "O -3.13 1.45 -1.51 0.00"]}, "spin_on_all_atoms_by_element": {"HSE06": {"Al": -0.06, "H": 0.0, "O": 3.06}, "DD-PBE0": {"Al": -0.07, "H": 0.0, "O": 3.07}, "r²SCAN": {"Al": -0.06, "H": 0.0, "O": 3.06}, "PBEsol": {"Al": -0.04, "H": 0.0, "O": 3.04}}, "isotopes": {"²⁷Al": {"I": "5/2", "γ/2π_MHz/T": 11.103, "Q_barn": 0.1466, "natural_abundance_percent": 100.0, "tests_on_radicals": {"with s-like spin": {"all_electron_a_in_HSE06_MHz": 640, "VASP's_error_percent": {"HSE06": -1, "r²SCAN": -5, "PBEsol": 0}}, "with pure p spin": {"all_electron_a_in_HSE06_MHz": -118, "VASP's_error_percent": {"HSE06": 4, "r²SCAN": 11, "PBEsol": -4}}, "VASP's_error_in_b_in_HSE06_percent": 0}}, "¹H": {"I": "1/2", "γ/2π_MHz/T": 42.577, "natural_abundance_percent": 99.9885, "tests_on_radicals": {"with s-like spin": {"all_electron_a_in_HSE06_MHz": 1440, "VASP's_error_percent": {"HSE06": 0, "r²SCAN": 1, "PBEsol": 0}}}}, "¹⁷O": {"I": "5/2", "γ/2π_MHz/T": -5.774, "Q_barn": -0.0256, "natural_abundance_percent": 0.038, "tests_on_radicals": {"with s-like spin": {"all_electron_a_in_HSE06_MHz": -275, "VASP's_error_percent": {"HSE06": 3, "r²SCAN": 15, "PBEsol": 6}}, "with pure p spin": {"all_electron_a_in_HSE06_MHz": -58.8, "VASP's_error_percent": {"HSE06": 5, "r²SCAN": 69, "PBEsol": 19}}, "VASP's_error_in_b_in_HSE06_percent": 2}}}, "about_the_shells": "No symmetry was imposed on the runs. The approximate point group has those of the crystal's operations that keep the nearby atoms within 0.07 Å (0.2 Å in a flexible network, if its bonds match), and the main spins and their couplings within 15%, in HSE06 or on a mesh if one was run. Spins and tensors are averaged over it, since the supercell and its k-point often have less symmetry than the defect. Where they split like nuclei by more than that, the group found is too low. A shell is the nuclei of one element that lie about as far from the defect's middle and whose principal values match within about 5% of the largest, by symmetry or by chance. Its values are their mean, and its place, neighbours and axis are those of one of them. Only the defect's own atoms, those with the most spin and the most strongly coupled are given, and none that lies nearly as close to the defect's image in the next cell. The values are for one frozen structure, whose spin can be gathered on fewer atoms than ESR finds. A real centre that hops or tunnels between like distortions shows their average, and one on another of the host's sites may differ.", "approximate_point_group": "Cs", "shells": [{"nucleus": "²⁷Al", "count": 1, "role": "the defect's own", "place_Å": "0.36 0.00 0.64", "from_the_nearest_atom_with_the_most_spin_Å": 3.49, "neighbours": "6 O at 1.84 to 1.96 Å", "spin_on_each_atom": {"HSE06": -0.02, "DD-PBE0": -0.023, "r²SCAN": -0.017, "PBEsol": -0.011}, "spin_in_its_sphere_in_HSE06": {"s": -0.007, "p": -0.011, "d": -0.003}, "isotropic_a_MHz": {"HSE06": -20.3, "DD-PBE0": -22.6, "r²SCAN": -16.7, "PBEsol": -13.6}, "axial_b_MHz": {"HSE06": 0.41, "DD-PBE0": 0.48, "r²SCAN": 0.28, "PBEsol": 0.19}, "principal_values_in_HSE06_MHz": [-20.9, -20.4, -19.4], "axis_of_b_in_HSE06": "-0.22 0.00 0.98", "quadrupole_coupling_eQVzz/h_MHz": {"HSE06": -6.86, "DD-PBE0": -6.98, "r²SCAN": -6.57, "PBEsol": -6.86}, "η_in_HSE06": 0.44}, {"nucleus": "¹H", "count": 1, "role": "the defect's own", "place_Å": "-1.01 0.00 -1.87", "from_the_nearest_atom_with_the_most_spin_Å": 6.31, "neighbours": "1 O at 0.96 Å", "spin_on_each_atom": {"HSE06": 0.0, "DD-PBE0": 0.0, "r²SCAN": 0.0, "PBEsol": 0.001}, "isotropic_a_MHz": {"HSE06": -0.02, "DD-PBE0": 0.0, "r²SCAN": -0.09, "PBEsol": -0.14}, "axial_b_MHz": {"HSE06": 0.86, "DD-PBE0": 0.89, "r²SCAN": 0.77, "PBEsol": 0.7}, "principal_values_in_HSE06_MHz": [1.71, -1.23, -0.53], "axis_of_b_in_HSE06": "0.67 0.00 0.74"}, {"nucleus": "¹⁷O", "count": 1, "role": "the one with the most spin in HSE06", "place_Å": "1.36 0.00 3.98", "neighbours": "2 Al at 1.91 Å", "spin_on_each_atom": {"HSE06": 0.917, "DD-PBE0": 0.931, "r²SCAN": 0.888, "PBEsol": 0.793}, "spin_in_its_sphere_in_HSE06": {"s": 0.013, "p": 0.72}, "isotropic_a_MHz": {"HSE06": -15.5, "DD-PBE0": -17.3, "r²SCAN": -34.2, "PBEsol": -10.7}, "core's_part_of_a_in_HSE06_MHz": 37.6, "axial_b_MHz": {"HSE06": -44.4, "DD-PBE0": -45.0, "r²SCAN": -42.9, "PBEsol": -35.4}, "principal_values_in_HSE06_MHz": [-104, 29.2, 28.6], "axis_of_b_in_HSE06": "0.97 0.00 0.24", "quadrupole_coupling_eQVzz/h_MHz": {"HSE06": -15.6, "DD-PBE0": -15.9, "r²SCAN": -15.0, "PBEsol": -12.0}, "η_in_HSE06": 0.21}, {"nucleus": "¹⁷O", "count": 2, "place_Å": "0.05 -1.46 1.72", "from_the_nearest_atom_with_the_most_spin_Å": 3.0, "neighbours": "3 Al at 1.80 to 1.94 Å", "spin_on_each_atom": {"HSE06": 0.481, "DD-PBE0": 0.493, "r²SCAN": 0.445, "PBEsol": 0.405}, "spin_in_its_sphere_in_HSE06": {"s": 0.009, "p": 0.411}, "isotropic_a_MHz": {"HSE06": -14.0, "DD-PBE0": -16.1, "r²SCAN": -20.6, "PBEsol": -7.08}, "core's_part_of_a_in_HSE06_MHz": 22.4, "axial_b_MHz": {"HSE06": -26.4, "DD-PBE0": -27.2, "r²SCAN": -24.3, "PBEsol": -21.4}, "principal_values_in_HSE06_MHz": [-66.8, 12.6, 12.1], "axis_of_b_in_HSE06": "-0.16 0.25 0.95", "quadrupole_coupling_eQVzz/h_MHz": {"HSE06": -6.67, "DD-PBE0": -7.04, "r²SCAN": -5.76, "PBEsol": -4.64}, "η_in_HSE06": 0.42}, {"nucleus": "¹⁷O", "count": 2, "place_Å": "0.61 -1.45 -0.49", "from_the_nearest_atom_with_the_most_spin_Å": 4.76, "neighbours": "3 Al at 1.80 to 1.94 Å", "spin_on_each_atom": {"HSE06": 0.47, "DD-PBE0": 0.482, "r²SCAN": 0.431, "PBEsol": 0.384}, "spin_in_its_sphere_in_HSE06": {"s": 0.009, "p": 0.403}, "isotropic_a_MHz": {"HSE06": -13.8, "DD-PBE0": -15.9, "r²SCAN": -20.1, "PBEsol": -7.07}, "core's_part_of_a_in_HSE06_MHz": 21.9, "axial_b_MHz": {"HSE06": -25.8, "DD-PBE0": -26.7, "r²SCAN": -23.6, "PBEsol": -20.2}, "principal_values_in_HSE06_MHz": [-65.4, 12.2, 11.9], "axis_of_b_in_HSE06": "-0.17 -0.25 0.95", "quadrupole_coupling_eQVzz/h_MHz": {"HSE06": -6.51, "DD-PBE0": -6.87, "r²SCAN": -5.56, "PBEsol": -4.31}, "η_in_HSE06": 0.44}, {"nucleus": "²⁷Al", "count": 2, "place_Å": "1.07 -1.50 5.13", "from_the_nearest_atom_with_the_most_spin_Å": 1.91, "neighbours": "6 O at 1.85 to 2.01 Å", "spin_on_each_atom": {"HSE06": -0.006, "DD-PBE0": -0.006, "r²SCAN": -0.007, "PBEsol": -0.005}, "spin_in_its_sphere_in_HSE06": {"s": -0.003, "p": -0.005, "d": -0.001}, "isotropic_a_MHz": {"HSE06": -7.83, "DD-PBE0": -7.9, "r²SCAN": -8.06, "PBEsol": -7.86}, "axial_b_MHz": {"HSE06": 0.41, "DD-PBE0": 0.4, "r²SCAN": 0.36, "PBEsol": 0.39}, "principal_values_in_HSE06_MHz": [-8.35, -8.12, -7.01], "axis_of_b_in_HSE06": "0.05 0.73 -0.68", "quadrupole_coupling_eQVzz/h_MHz": {"HSE06": 3.43, "DD-PBE0": 3.48, "r²SCAN": 3.2, "PBEsol": 3.29}, "η_in_HSE06": 0.45}, {"nucleus": "¹⁷O", "count": 2, "place_Å": "-0.73 -1.45 4.72", "from_the_nearest_atom_with_the_most_spin_Å": 2.65, "neighbours": "3 Al at 1.75 to 1.85 Å", "spin_on_each_atom": {"HSE06": 0.029, "DD-PBE0": 0.025, "r²SCAN": 0.039, "PBEsol": 0.058}, "spin_in_its_sphere_in_HSE06": {"s": 0.001, "p": 0.026}, "isotropic_a_MHz": {"HSE06": -2.62, "DD-PBE0": -2.72, "r²SCAN": -3.25, "PBEsol": -2.26}, "core's_part_of_a_in_HSE06_MHz": 1.42, "axial_b_MHz": {"HSE06": -1.7, "DD-PBE0": -1.5, "r²SCAN": -2.23, "PBEsol": -3.14}, "principal_values_in_HSE06_MHz": [-6.03, -1.17, -0.66], "axis_of_b_in_HSE06": "-0.62 -0.44 0.66", "quadrupole_coupling_eQVzz/h_MHz": {"HSE06": 3.66, "DD-PBE0": 3.71, "r²SCAN": 3.39, "PBEsol": 3.05}, "η_in_HSE06": 0.33}, {"nucleus": "²⁷Al", "count": 2, "place_Å": "1.05 2.86 2.22", "from_the_nearest_atom_with_the_most_spin_Å": 3.38, "neighbours": "4 O at 1.75 to 1.80 Å", "spin_on_each_atom": {"HSE06": -0.003, "DD-PBE0": -0.004, "r²SCAN": -0.003, "PBEsol": -0.001}, "spin_in_its_sphere_in_HSE06": {"s": -0.002, "p": -0.003, "d": 0.001}, "isotropic_a_MHz": {"HSE06": -4.83, "DD-PBE0": -5.08, "r²SCAN": -4.88, "PBEsol": -4.11}, "axial_b_MHz": {"HSE06": 0.27, "DD-PBE0": 0.26, "r²SCAN": 0.23, "PBEsol": 0.23}, "principal_values_in_HSE06_MHz": [-5.3, -4.9, -4.3], "axis_of_b_in_HSE06": "0.40 0.85 0.33", "quadrupole_coupling_eQVzz/h_MHz": {"HSE06": -8.57, "DD-PBE0": -8.67, "r²SCAN": -8.11, "PBEsol": -8.08}, "η_in_HSE06": 0.4}], "agreement_between_methods": {"about": "Each is against HSE06. The overlap is 1 − Σ|s − s′|/Σ(|s| + |s′|) over all atoms, and is 1 where their spins are the same. The counts and the mean are over the shells above that have a principal value of 5 MHz or more in HSE06, and the mean is of the changes' sizes, in the principal value whose axis lies nearest to that of HSE06's largest.", "DD-PBE0": {"overlap_of_the_atoms'_spins": 0.98, "shells_with_the_same_sign_of_a": "7 of 7", "same_strongest_shell": true, "mean_change_in_the_largest_principal_value_percent": 5}, "r²SCAN": {"overlap_of_the_atoms'_spins": 0.94, "shells_with_the_same_sign_of_a": "7 of 7", "same_strongest_shell": true, "mean_change_in_the_largest_principal_value_percent": 10}, "PBEsol": {"overlap_of_the_atoms'_spins": 0.86, "shells_with_the_same_sign_of_a": "7 of 7", "same_strongest_shell": true, "mean_change_in_the_largest_principal_value_percent": 23}}, "host_crystal": {"space_group": "C2/m", "primitive_cell_Å": ["0.0000 2.9100 0.0000", "-1.3533 0.0000 5.4554", "5.9045 -1.4550 -0.0128"], "supercell_matrix": [[4, -1, 0], [1, -1, -2], [3, 2, 1]], "nearest_image_Å": 12.9}, "run_times": ["a rough start in PBEsol or PBEsol+U, an HSE06 relaxation, and the couplings in HSE06 and then in the three other methods, in VASP (190 atoms): 5,933 s on 16 vCPUs (Intel Xeon).", "a rough start in PBEsol or PBEsol+U and an HSE06 relaxation of the other state, in VASP (190 atoms): 4,413 s on 16 vCPUs (AMD EPYC)."]}